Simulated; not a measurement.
{"material": "amorphous SiO₂/largely crystalline HfO₂ with an oxide layer of 50% La and 50% Sr", "family": "dipole layers between amorphous silica and largely crystalline hafnia", "design": {"dopant": "La", "codopant": "Sr", "share": 50}, "added_cations_1e14_per_cm2": {"La": 3.63, "Sr": 3.63}, "method": "Learned potentials made this structure. NEP89 quenched the two films, and PET-MAD relaxed them, and then, with every mass set to 25 u, melted the middle of the stack at 5000 K, held it at 3200 K for 4.5 ps, cooled it to 1400 K in 9 ps and then to 100 K, and relaxed it. r²SCAN at 500 eV (PAW, Γ point, dipole correction) then relaxed it for up to 12 steps, towards 0.12 eV/Å. Atoms tagged 0 stayed where the potentials put them, and those tagged 2 moved as one body. The undoped stacks' and crystalline oxides' values were calculated beforehand in the DFT code, with the same PAW files. A threshold shift is the vacuum step of a blank, which is the same stack with a layer of HfO₂, less this stack's.", "check_against_measurements": "This method missed its check: for six elements, differences between mean shifts were 0.32 V off, where 0.25 was allowed and predicting no change gives 0.44. That supports a large change's direction, and not its size. The other quantities are unchecked. Measured with Sr alone, in other stacks: the most negative of five caps of unknown dose (Kirsch et al., Applied Physics Letters, 2008), whose shifts were 0.25 to 0.6 V in size (Sivasubramani et al., VLSI Symposium 2007).", "limits": "There is no silicon channel, gate metal or fixed charge, and the layer was put at the interface by hand. The potentials have no explicit long-range electrostatics. PET-MAD's energies favour large dipoles more than r²SCAN's do, so it probably exaggerates differences between layers. The slab's free faces can set its gap. The melt's height is fixed by an assumed volume for each oxide, which the added thickness mostly repeats.", "note": "This is one small glass. Its step scatters from glass to glass by 0.6 to 1.2 V, depending on the layer, so only the mean of many is a prediction. A state's shares are as the DFT code divides it among the atoms, and another division would give other shares.", "zero_of_the_shifts": "The blank only adds HfO₂ to HfO₂, which should shift nothing, yet its vacuum step lies 0.26 ± 0.05 V from that of the stack with no layer, for an unknown cause. So the zero of these shifts is unsure by about that much, and those from the blank were mostly more negative than the measured ones.", "threshold_shift_of_all_cells_V": {"mean": -0.976, "standard_error": 0.083, "cells": 127, "mean_from_the_stack_with_no_layer": -0.716}, "r2SCAN": {"vacuum_step_hafnia_less_silica_eV": 0.34, "slab_gap_eV": 3.184, "highest_filled_state_shares": {"O": 0.95, "Si": 0.0, "Hf": 0.05, "Sr": 0.0, "La": 0.0}, "lowest_empty_state_shares": {"O": 0.63, "Si": 0.18, "Hf": 0.02, "Sr": 0.1, "La": 0.07}, "threshold_shift_V": -1.841, "largest_force_left_eV_per_angstrom": 0.084, "dopants": {"La": {"effective_coordination_number": 4.49, "oxygen_bond_angstrom": 2.359, "share_of_its_oxygens_on_Si": 0.19, "share_of_its_oxygens_on_Hf": 0.75}, "Sr": {"effective_coordination_number": 4.95, "oxygen_bond_angstrom": 2.538, "share_of_its_oxygens_on_Si": 0.45, "share_of_its_oxygens_on_Hf": 0.6}}, "Si_O_Si_bridges": 43, "oxygens_on_one_Si": 9, "O_O_bonds": 0}, "structure_from_the_learned_potentials": {"cell_angstrom": [10.5, 10.5, 29.0], "elements": "O Si O O O O Si O O O Si O O O Si O O Si O Si O Si O O O Si O Si Si O Si Si O O O O Si O O O O O Si O O O O O Si Si Si Si O O O O O O O O Si O O Si Si Si O O Si O Si O O Hf O Hf Hf Hf Hf O Hf O Hf Hf O O Hf O Hf O Hf O Hf O O Hf O O O Hf O Hf O O O O O O O O O O Hf O O O O O O O O O O O Hf Hf Hf O Hf O O Hf O O O O Hf O Hf O Hf O O O O O O O O Sr Sr La La O O O La O La Sr O Sr", "tags": "010100001001101001000101011101000010001111011110110101011011111010010011112211221221121212112222111112212221122121222111122212211112121112222121111111111111111111", "positions_angstrom": [[2.121, 7.28, 5.046], [6.476, 9.069, 9.68], [10.264, 1.556, 7.781], [5.195, 10.414, 14.167], [2.691, 8.242, 7.535], [8.355, 8.876, 6.6], [4.831, 10.38, 5.93], [0.05, 10.174, 5.82], [6.481, 5.689, 10.762], [6.27, 8.581, 8.168], [0.687, 0.964, 6.557], [1.429, 9.91, 10.133], [1.233, 2.176, 9.822], [10.127, 7.461, 5.417], [9.978, 10.109, 12.657], [0.096, 8.623, 7.833], [5.405, 4.219, 6.196], [5.176, 5.123, 9.975], [1.073, 3.748, 7.386], [0.381, 2.865, 8.54], [3.674, 9.359, 5.351], [9.266, 5.33, 9.267], [3.021, 3.514, 5.523], [3.375, 0.154, 12.249], [0.8, 4.905, 5.062], [3.235, 6.407, 12.043], [7.792, 6.759, 12.882], [3.669, 0.428, 13.877], [0.868, 6.426, 5.63], [3.545, 2.024, 14.273], [1.425, 3.586, 5.81], [3.498, 0.993, 8.152], [4.831, 1.484, 5.456], [4.603, 10.494, 7.522], [5.308, 3.52, 10.22], [6.742, 6.724, 6.439], [9.913, 8.779, 6.371], [4.023, 2.496, 7.754], [3.538, 0.838, 9.739], [2.57, 7.929, 11.753], [5.512, 1.242, 11.471], [8.773, 6.044, 8.034], [6.857, 8.356, 6.682], [3.811, 5.732, 10.63], [0.027, 8.706, 11.903], [9.898, 3.864, 9.363], [9.087, 5.907, 10.76], [1.055, 6.288, 7.248], [1.323, 8.465, 10.899], [7.69, 6.595, 11.29], [1.317, 7.613, 8.138], [8.158, 0.814, 10.733], [0.813, 2.128, 5.408], [7.208, 0.0, 9.719], [2.126, 0.716, 7.3], [9.593, 0.746, 10.005], [2.049, 5.533, 12.687], [6.137, 9.443, 5.686], [7.671, 2.335, 10.976], [1.182, 7.335, 9.73], [4.37, 0.251, 10.977], [8.453, 10.487, 12.152], [4.511, 6.7, 12.984], [5.452, 5.758, 6.809], [6.118, 2.763, 11.443], [3.242, 7.932, 6.018], [4.287, 6.706, 6.202], [5.087, 9.314, 10.579], [4.372, 2.923, 6.211], [5.309, 5.519, 8.416], [0.627, 0.785, 10.454], [5.983, 3.491, 12.813], [7.44, 3.189, 15.401], [0.68, 6.251, 17.402], [2.599, 3.378, 21.933], [4.349, 4.792, 22.419], [2.243, 1.792, 16.036], [9.564, 3.728, 19.746], [4.348, 10.039, 22.432], [6.103, 5.904, 22.138], [5.883, 8.544, 19.833], [9.598, 3.374, 21.937], [0.848, 4.79, 22.419], [2.444, 7.83, 19.728], [4.697, 10.104, 20.297], [2.598, 0.652, 22.136], [9.37, 8.385, 19.875], [4.348, 8.665, 23.904], [1.08, 0.34, 18.92], [7.845, 3.417, 23.892], [8.266, 0.84, 18.65], [2.568, 1.468, 19.595], [9.6, 2.123, 23.521], [2.598, 8.626, 21.949], [4.345, 3.42, 23.89], [0.85, 10.038, 22.432], [9.683, 9.679, 18.34], [5.485, 8.668, 17.847], [0.969, 4.376, 20.23], [9.907, 9.611, 16.226], [4.355, 7.37, 20.03], [7.851, 4.79, 22.422], [0.848, 6.224, 23.95], [7.646, 7.564, 19.092], [4.349, 0.981, 23.949], [6.096, 3.38, 21.935], [6.096, 8.627, 21.949], [0.349, 7.194, 19.282], [8.031, 4.831, 20.367], [0.849, 0.98, 23.951], [0.852, 3.418, 23.89], [8.001, 2.824, 18.63], [2.599, 7.371, 23.528], [9.896, 4.796, 18.086], [7.854, 6.224, 23.952], [9.598, 0.647, 22.141], [6.101, 0.652, 22.138], [2.524, 6.575, 18.053], [4.111, 4.709, 20.288], [8.615, 0.78, 16.601], [7.873, 9.959, 20.248], [9.6, 5.902, 22.134], [9.597, 8.623, 21.947], [4.349, 6.225, 23.948], [4.398, 0.807, 18.693], [7.847, 10.037, 22.434], [6.099, 2.128, 23.519], [9.984, 9.787, 14.193], [2.725, 3.503, 19.552], [4.63, 2.751, 18.752], [2.11, 3.164, 17.507], [2.6, 2.128, 23.518], [0.683, 8.004, 16.31], [2.598, 5.904, 22.134], [2.537, 10.199, 14.72], [0.756, 9.53, 20.378], [6.843, 7.503, 16.957], [7.849, 0.979, 23.954], [9.6, 7.37, 23.528], [0.849, 8.665, 23.904], [6.101, 7.373, 23.53], [3.983, 0.792, 16.75], [7.844, 8.664, 23.906], [0.836, 2.551, 14.85], [7.352, 8.072, 10.64], [5.726, 7.599, 15.283], [6.36, 0.703, 18.124], [0.965, 0.458, 16.883], [0.494, 0.826, 12.108], [6.156, 5.074, 14.516], [1.9, 3.129, 12.836], [9.567, 3.348, 16.217], [6.328, 1.365, 15.812], [2.667, 9.421, 18.587], [10.144, 1.717, 19.327], [0.182, 5.362, 15.65], [6.01, 8.419, 13.277], [6.545, 5.586, 17.053], [6.138, 4.504, 19.12], [3.396, 8.616, 16.398], [8.433, 8.272, 16.04], [0.049, 6.933, 13.974]]}, "structure_after_r2SCAN": {"cell_angstrom": [10.5, 10.5, 29.0], "elements": "O Si O O O O Si O O O Si O O O Si O O Si O Si O Si O O O Si O Si Si O Si Si O O O O Si O O O O O Si O O O O O Si Si Si Si O O O O O O O O Si O O Si Si Si O O Si O Si O O Hf O Hf Hf Hf Hf O Hf O Hf Hf O O Hf O Hf O Hf O Hf O O Hf O O O Hf O Hf O O O O O O O O O O Hf O O O O O O O O O O O Hf Hf Hf O Hf O O Hf O O O O Hf O Hf O Hf O O O O O O O O Sr Sr La La O O O La O La Sr O Sr", "tags": "010100001001101001000101011101000010001111011110110101011011111010010011112211221221121212112222111112212221122121222111122212211112121112222121111111111111111111", "positions_angstrom": [[2.121, 7.28, 5.046], [6.493, 9.071, 9.682], [10.264, 1.556, 7.781], [5.182, 10.375, 14.121], [2.691, 8.242, 7.535], [8.355, 8.876, 6.6], [4.831, 10.38, 5.93], [0.05, 10.174, 5.82], [6.526, 5.706, 10.719], [6.27, 8.581, 8.168], [0.687, 0.964, 6.557], [1.503, 9.892, 10.125], [1.237, 2.162, 9.804], [10.127, 7.461, 5.417], [10.033, 10.056, 12.654], [0.096, 8.623, 7.833], [5.405, 4.219, 6.196], [5.229, 5.084, 9.971], [1.073, 3.748, 7.386], [0.381, 2.865, 8.54], [3.674, 9.359, 5.351], [9.254, 5.322, 9.225], [3.021, 3.514, 5.523], [3.386, 0.16, 12.214], [0.8, 4.905, 5.062], [3.265, 6.355, 12.027], [7.857, 6.75, 12.856], [3.643, 0.373, 13.853], [0.868, 6.426, 5.63], [3.478, 1.959, 14.285], [1.425, 3.586, 5.81], [3.498, 0.993, 8.152], [4.831, 1.484, 5.456], [4.603, 10.494, 7.522], [5.461, 3.486, 10.124], [6.742, 6.724, 6.439], [9.913, 8.779, 6.371], [4.023, 2.496, 7.754], [3.569, 0.86, 9.733], [2.677, 7.895, 11.681], [5.562, 1.241, 11.448], [8.779, 6.0, 7.963], [6.857, 8.356, 6.682], [3.848, 5.627, 10.64], [0.111, 8.671, 11.894], [9.889, 3.858, 9.346], [9.119, 5.939, 10.701], [1.055, 6.288, 7.248], [1.401, 8.444, 10.89], [7.726, 6.605, 11.268], [1.317, 7.613, 8.138], [8.226, 0.756, 10.715], [0.813, 2.128, 5.408], [7.252, -0.013, 9.687], [2.126, 0.716, 7.3], [9.656, 0.653, 9.982], [2.037, 5.542, 12.669], [6.137, 9.443, 5.686], [7.765, 2.283, 10.958], [1.203, 7.322, 9.718], [4.404, 0.263, 10.972], [8.508, 10.429, 12.132], [4.539, 6.62, 12.973], [5.452, 5.758, 6.809], [6.213, 2.741, 11.39], [3.242, 7.932, 6.018], [4.287, 6.706, 6.202], [5.106, 9.326, 10.554], [4.372, 2.923, 6.211], [5.309, 5.519, 8.416], [0.68, 0.755, 10.453], [6.08, 3.537, 12.717], [7.302, 3.074, 15.441], [0.734, 6.082, 17.37], [2.66, 3.148, 21.93], [4.41, 4.562, 22.416], [2.214, 1.667, 16.068], [9.632, 3.53, 19.741], [4.41, 9.81, 22.43], [6.164, 5.674, 22.136], [5.921, 8.358, 19.844], [9.658, 3.145, 21.934], [0.91, 4.56, 22.416], [2.489, 7.676, 19.714], [4.734, 9.904, 20.306], [2.659, 0.422, 22.134], [9.412, 8.191, 19.873], [4.408, 8.436, 23.901], [1.089, 0.156, 18.939], [7.906, 3.187, 23.889], [8.287, 0.658, 18.653], [2.571, 1.277, 19.609], [9.66, 1.894, 23.518], [2.659, 8.396, 21.946], [4.406, 3.19, 23.887], [0.911, 9.808, 22.43], [9.704, 9.501, 18.331], [5.507, 8.533, 17.849], [1.025, 4.19, 20.232], [9.918, 9.477, 16.229], [4.386, 7.192, 20.01], [7.912, 4.56, 22.419], [0.909, 5.994, 23.947], [7.679, 7.395, 19.051], [4.41, 0.751, 23.946], [6.157, 3.15, 21.932], [6.157, 8.398, 21.946], [0.382, 7.018, 19.224], [8.093, 4.611, 20.355], [0.91, 0.75, 23.948], [0.912, 3.189, 23.887], [8.075, 2.664, 18.551], [2.66, 7.141, 23.525], [9.979, 4.614, 18.077], [7.915, 5.994, 23.95], [9.66, 0.417, 22.138], [6.162, 0.423, 22.136], [2.578, 6.466, 17.985], [4.166, 4.52, 20.286], [8.596, 0.614, 16.603], [7.924, 9.751, 20.246], [9.661, 5.672, 22.132], [9.658, 8.394, 21.945], [4.41, 5.995, 23.945], [4.379, 0.583, 18.706], [7.908, 9.808, 22.432], [6.16, 1.898, 23.517], [9.995, 9.694, 14.18], [2.783, 3.307, 19.59], [4.641, 2.539, 18.754], [2.142, 3.035, 17.513], [2.661, 1.899, 23.515], [0.688, 7.865, 16.29], [2.658, 5.674, 22.131], [2.531, 10.071, 14.652], [0.81, 9.299, 20.36], [6.873, 7.366, 16.98], [7.91, 0.749, 23.951], [9.661, 7.14, 23.525], [0.91, 8.436, 23.901], [6.162, 7.143, 23.527], [3.961, 0.628, 16.747], [7.905, 8.434, 23.903], [0.756, 2.385, 14.919], [7.379, 8.08, 10.629], [5.725, 7.504, 15.296], [6.366, 0.547, 18.194], [0.979, 0.3, 16.901], [0.523, 0.797, 12.106], [6.045, 4.964, 14.56], [1.757, 3.15, 12.976], [9.457, 3.252, 16.229], [6.29, 1.211, 15.89], [2.717, 9.285, 18.583], [10.146, 1.508, 19.379], [0.158, 5.237, 15.598], [6.023, 8.344, 13.326], [6.551, 5.462, 17.056], [6.184, 4.284, 19.131], [3.387, 8.498, 16.376], [8.449, 8.128, 16.004], [-0.068, 6.89, 14.008]]}, "run_times": ["melt and quench of 2 cells with the learned potential PET-MAD, 64 runs (162 atoms): 2,197 to 5,242 s each on 4 vCPUs (AMD EPYC, Intel Xeon).", "r²SCAN relaxation, 128 runs (162 atoms): 117 to 1,333 s each on 16 vCPUs (AMD EPYC, Intel Xeon).", "HSE06 single point, 4 runs (162 atoms): 443 to 691 s each on 16 vCPUs (AMD EPYC)."]}